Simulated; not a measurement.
{"formula": "Ti8CuBi2", "space_group": "C2/m", "property": "Bader charges", "method": {"name": "r²SCAN, with Bader's analysis of the density", "program": "our DFT code", "known_error": "In our tests on over 100 crystals, our DFT code's and VASP's mean charges of an element differed by 0.01 e in the median, and by about 0.3 e at most, in perchlorates, where our DFT code's match a calculation with all the electrons."}, "notes": ["Sites are numbered by element in the order of the structure's list, and are given only where an element's atoms differ by 0.05 e or more.", "A Bader charge is not an oxidation state: in a salt it's usually smaller, and in an alloy it also counts how the atoms share the space.", "Our own script averages the atoms' charges, and gives any maximum of the density on a bond between two like atoms of a non-metal or metalloid to those atoms.", "Electrons between the atoms, as in an electride, count as an atom's unless the density has a maximum there.", "The values leave out spin–orbit coupling.", "The remaining notes are on the crystal's structure and ground state.", "r²SCAN can give a metal moments that are too large, or that the real one lacks, and can choose the wrong order."], "values": {"mean_charges_e": {"Ti": 0.52, "Cu": -1.28, "Bi": -1.43}, "charges_of_unlike_sites_e": {"Ti1": 0.6, "Ti2": 0.32, "Ti3": 0.6, "Ti4": 0.55}, "mean_basin_volumes_Å3": {"Ti": 14.9, "Cu": 19.9, "Bi": 29.4}}, "structure": {"cell": {"a": 15.547, "b": 4.642, "c": 5.478, "beta": 90.27}, "sites": [["Ti", "4i", 0.0818, 0, 0.4362], ["Ti", "4i", 0.1612, 0, 0.8621], ["Ti", "4i", 0.27, 0, 0.3436], ["Ti", "4i", 0.4593, 0, 0.2726], ["Cu", "2a", 0, 0, 0], ["Bi", "4i", 0.3491, 0, 0.817]], "relaxed_in": "r²SCAN", "starting_structure": "a calculated one from the Alexandria database"}, "ground_state": {"method": "r²SCAN", "program": "our DFT code", "energy_above_hull_meV_per_atom": 62, "magnetic_order": "antiferromagnetic"}, "run_times": {"this_property": ["Our DFT code, r²SCAN single point with Bader charges (22 atoms, 240 k-points, spin-polarised): 2.5 min on 16 vCPUs (Intel Xeon)."]}}